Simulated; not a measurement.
{"formula": "Ba2WS5", "space_group": "I4mm", "property": "Seebeck coefficient against doping and temperature", "of": {"carriers": "electrons"}, "method": {"name": "Boltzmann equation at a constant relaxation time, on r²SCAN's bands with spin–orbit coupling and without rVV10", "program": "The DFT code and BoltzTraP2 26.3.1", "known_error": "In our tests on 18 doped crystals with gaps under 1 eV in r²SCAN, it missed 76 measured coefficients by 24 μV/K in the median, and nine in ten by under 100."}, "notes": ["BoltzTraP2 interpolated the bands from 117 k-points that symmetry leaves distinct, and misses further points near the edges by about 1 meV.", "Each mass is that of one parabolic band with as many electrons and the same conductivity or Seebeck coefficient. Those are of the electrons alone, and count the undoped crystal's own among them.", "The values without an axis are for grains of all orientations side by side.", "While one sign of carrier conducts, the coefficient depends on how the relaxation time changes with energy, and not on its length. The second set of values has scattering in proportion to the density of states, which in doped crystals missed measurements by more, nearly always falling short, and sometimes had the wrong sign.", "The highest power factor is sought among the dopings of 10¹⁷ to 10²¹ per cm³ that give the coefficient the carriers' own sign, and leave the Fermi level within 0.5 eV of the gap.", "Doping only moves the Fermi level in the static crystal's bands, which is crude at 10²¹ per cm³. Phonon drag and polarons are left out, and whether the crystal can be so doped or so heated isn't calculated."], "caution": "Some of these results are doubtful; see the notes after them.", "structure": {"cell": {"a": 7.129, "c": 8.515}, "sites": [["Ba", "4b", 0, 0.5, 0], ["W", "2a", 0, 0, 0.1951], ["S", "2a", 0, 0, 0.9451], ["S", "8c", 0.227, 0.227, 0.2582]], "relaxed_in": "r²SCAN+rVV10", "starting_structure": "a calculated one from the Alexandria database"}, "values": {"net_doping_per_cm3": [1e+18, 1e+19, 1e+20, 1e+21], "seebeck_coefficient_microvolt_per_K": {"300 K": [-499, -303, -128, -37], "600 K": [-566, -396, -208, -72], "900 K": [-91, -391, -261, -100]}, "seebeck_coefficient_with_scattering_by_density_of_states_microvolt_per_K": {"300 K": [-446, -251, -84, -2], "600 K": [-507, -335, -149, -13], "900 K": [-109, -335, -194, -33]}, "seebeck_coefficient_by_axis_microvolt_per_K": {"a": {"300 K": [-499, -303, -128, -38], "600 K": [-565, -396, -208, -75], "900 K": [-78, -389, -262, -103]}, "c": {"300 K": [-500, -305, -131, -30], "600 K": [-575, -396, -207, -53], "900 K": [-222, -404, -250, -71]}}, "conductivity_over_relaxation_time_1e18_per_ohm_m_s": {"300 K": [0.03, 0.3, 2.8, 20], "600 K": [0.028, 0.27, 2.5, 19], "900 K": [0.11, 0.26, 2.2, 17]}, "conductivity_over_relaxation_time_by_axis_1e18_per_ohm_m_s": {"a": {"300 K": [0.04, 0.39, 3.7, 27], "600 K": [0.037, 0.35, 3.4, 25], "900 K": [0.16, 0.34, 3.0, 23]}, "c": {"300 K": [0.01, 0.1, 0.96, 6.9], "600 K": [0.0094, 0.091, 0.87, 6.1], "900 K": [0.032, 0.084, 0.74, 5.1]}}, "undoped_seebeck_coefficient_microvolt_per_K": {"600 K": 18, "900 K": 8}, "undoped_seebeck_coefficient_with_scattering_by_density_of_states_microvolt_per_K": {"600 K": 6, "900 K": -26}, "undoped_seebeck_coefficient_by_axis_microvolt_per_K": {"a": {"600 K": 35, "900 K": 23}, "c": {"600 K": -151, "900 K": -137}}, "undoped_conductivity_over_relaxation_time_1e18_per_ohm_m_s": {"600 K": 0.0071, "900 K": 0.11}, "undoped_conductivity_over_relaxation_time_by_axis_1e18_per_ohm_m_s": {"a": {"600 K": 0.0097, "900 K": 0.15}, "c": {"600 K": 0.002, "900 K": 0.03}}, "undoped_carriers_of_each_sign_per_cm3": {"600 K": 1.3e+17, "900 K": 2.4e+18}, "fermi_level_above_the_conduction_band_bottom_eV": {"300 K": [-0.09, -0.02, 0.06, 0.28], "600 K": [-0.23, -0.11, 0.03, 0.26], "900 K": [-0.32, -0.22, -0.03, 0.23]}, "conductivity_mass_in_electron_masses": {"300 K": [0.95, 0.95, 1.0, 1.4], "600 K": [1.1, 1.1, 1.1, 1.5], "900 K": [1.2, 1.2, 1.3, 1.7]}, "seebeck_mass_in_electron_masses": {"300 K": [1.0, 1.0, 1.1, 1.2], "600 K": [1.1, 1.1, 1.1, 1.2], "900 K": [1.1, 1.1, 1.2, 1.2]}, "highest_power_factor_over_relaxation_time_1e10_W_per_m_K2_s": {"300 K": 4.7, "600 K": 12, "900 K": 20}, "doping_at_that_power_factor_per_cm3": {"300 K": 9e+19, "600 K": 3e+20, "900 K": 4e+20}, "seebeck_coefficient_at_that_power_factor_microvolt_per_K": {"300 K": -136, "600 K": -139, "900 K": -155}, "gap_of_these_bands_eV": 0.67}, "ground_state": {"method": "r²SCAN+rVV10", "program": "dft", "energy_above_hull_meV_per_atom": 57, "magnetic_order": "none"}, "notes_on_the_results": {"notes": ["The undoped crystal's own electrons and holes change the coefficient by 10 μV/K or more up to 10¹⁸ per cm³ at 600 K and up to 10¹⁹ at 900 K, and the second set's often at heavier doping and lower temperature too. Those values hang on the gap, and on giving electrons and holes the same relaxation time. r²SCAN usually makes a gap too narrow. HSE06 gives these bands a gap of 1.20 eV.", "The bands have a gap of 0.67 eV, against a gap of 0.67 eV without spin–orbit coupling.", "Within 0.3 eV of their bottom, the conduction bands have minima at the zone-boundary point k = (0, 0, 1) (one valley). Here k is in the reciprocal axes of the conventional cell. Valleys with a barrier of under 15 meV between them count as one.", "The undoped values hang on the gap, and the coefficient above all on the assumption that electrons and holes have the same relaxation time. At 900 K the two sets disagree even in its sign, so the bands alone don't settle it. At 300 K the gap is too wide for the sums to give them.", "The remaining notes are on the crystal's structure and ground state.", "At its size, the gap in r²SCAN+rVV10 is typically 20 to 40% too narrow, by our tests, and can be under half the real one."]}, "run_times": {"this_property": ["r²SCAN single point, 2 runs (8 atoms): 7 s (192 k-points) and 8 s (75 k-points) on 4 vCPUs (AMD EPYC).", "r²SCAN single point with band energies, 2 runs (8 atoms, 5×5×5 k-mesh): 9 s (bands at 59 k-points) and 11 s (bands at 6 k-points) on 4 vCPUs (AMD EPYC).", "r²SCAN+SOC single point with band energies, 3 runs (8 atoms, 5×5×5 k-mesh): from 13 s (bands at 35 k-points) to 16 s (bands at 91 k-points) on 16 vCPUs (Intel Xeon), summing to 43 s.", "BoltzTraP2, band interpolation and Boltzmann transport (8 atoms, 16 bands, 117 irreducible k-points): 7 s on 4 vCPUs (AMD EPYC).", "BoltzTraP2, band interpolation and search for valleys (8 atoms, 16 bands, 117 irreducible k-points): 2 s on 4 vCPUs (AMD EPYC).", "Together these used 14 vCPU-minutes."]}}